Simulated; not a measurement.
{"formula": "GaTh4Se3", "space_group": "Pm-3m", "property": "electric field gradients and quadrupole couplings", "method": {"name": "r²SCAN+rVV10", "program": "dft", "known_error": "In our tests on 74 crystals, 83 quadrupole couplings of various elements lay typically 10% from the measured ones, and within 25% four times in five, though small ones can be far off."}, "notes": ["The gradients are for atoms at rest. Vzz is the tensor's principal value of largest size. A coupling is the size of eQVzz/h, for the isotope's tabulated quadrupole moment Q (Stone, IAEA, INDC(NDS)-0833, 2021). A site's number counts its element's sites in the structure's order.", "Spin–orbit coupling is left out, which can move the gradients at and beside Th. In our tests it moved some heavy elements' by next to nothing, and Bi's in Bi₂Se₃ by over half."], "caution": "Some of these results are doubtful; see the notes after them.", "structure": {"cell": {"a": 5.968}, "sites": [["Ga", "1a", 0, 0, 0], ["Th", "1b", 0.5, 0.5, 0.5], ["Th", "3d", 0.5, 0, 0], ["Se", "3c", 0, 0.5, 0.5]], "relaxed_in": "r²SCAN+rVV10", "starting_structure": "a calculated one from the Alexandria database"}, "values": {"sites": {"Ga": {"Vzz_1e21_V_per_m2": 0.0}, "Th1": {"Vzz_1e21_V_per_m2": 0.0}, "Th2": {"Vzz_1e21_V_per_m2": -19.9, "asymmetry": 0.0, "Vzz_axis": "along ⟨100⟩ (towards a neighbouring Ga)", "isotope": "229Th", "quadrupole_coupling_size_MHz": 1494, "highest_NQR_line_MHz": 448}, "Se": {"Vzz_1e21_V_per_m2": 2.15, "asymmetry": 0.0}}}, "ground_state": {"method": "r²SCAN+rVV10", "program": "dft", "energy_above_hull_meV_per_atom": 0, "magnetic_order": "none"}, "notes_on_the_results": {"notes": ["At Se, a coarser mesh of k-points may change the gradient by up to a quarter, or by 0.04 × 10²¹ V/m² where it is small.", "We haven't compared a gradient at Th2 with measurement, so the known error doesn't cover it."]}, "run_times": {"this_property": ["r²SCAN+rVV10 single point with electric field gradients (8 atoms, 2,048 k-points): 6 s on 16 vCPUs (AMD EPYC).", "r²SCAN+rVV10 single point with electric field gradients (8 atoms, 864 k-points): 24 s on 4 vCPUs (Intel Xeon).", "Together these used 3.2 vCPU-minutes."]}}